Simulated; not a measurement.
{"property": "adsorption energy", "adsorbate": "N", "adsorbate_name": "nitrogen atom", "adsorbate_formula": "N", "surface": "bare Cu(110)", "series": ["Adsorption of single atoms on bare Cu(110), changing the element", "Adsorption of NHx on bare Cu(110), changing the number of H", "Adsorption of N on bare Cu, changing the face"], "definition": "The energy of the slab with one adsorbate, less those of the relaxed clean slab and the free adsorbate, so that a negative one means binding. It has no zero-point, thermal or spin–orbit term.", "method": "Plane-wave PAW DFT, with a dipole correction and Gaussian smearing of 0.2 eV, extrapolated to none. r²SCAN+rVV10 relaxed the slabs at a cutoff of 570 eV with a shifted 2×2 mesh, and their energies are single points with a shifted 4×4 mesh. rev-vdW-DF2, vdW-DF2 and RPBE each relaxed the lowest structure and its references again, with no search of its own (so a looser form may be lower in it) and with the slab scaled to its own lattice, at 510 eV (570 for vdW-DF2). The free adsorbate is in a box, at Γ with 0.01 eV of smearing. The DFT code's cutoffs are the middle of a smooth edge, and its single points have its search for lower electronic states. The slab's runs have no spin, and that with the adsorbate was tested for a magnetic state.", "slab": "The slab was cut from the bulk crystal, with 6 atomic layers. The lowest 2 are held at the bulk's places. Its cell has 72 Cu, and one adsorbate on one side, which is 0.93 per nm².", "search": "The learned potential PET-MAD with D3 and another learned potential proposed poses from 128 starts and 8 further moves. DFT took a few steps in 6 trials, and went on to relax 2. The search didn't look for reactions with the surface or for sites beneath it, which may lie lower. Starts were put in contact, so a barrier may lie between the gas and a structure here.", "known_errors": "Against 21 measured energies of atoms, CH₃, CO and NO on late transition metals, most at a higher coverage than ours, r²SCAN+rVV10 failed our check. It missed them by 0.55 eV on average (23% of their mean), always binding too strongly, and changes between like cases by 0.14 eV (38%). The other methods' errors in the energies were 20% in rev-vdW-DF2, 8% in vdW-DF2 and 8% in RPBE. For CO and NO alone r²SCAN+rVV10's error was 51%, and it put CO on another site on 4 of 5 metals where it is measured on top. Against the RPA on its own structures, on Cu, Ru, Mo and TiN, r²SCAN+rVV10 bound molecules more strongly by 0.42 eV on average (44%, in 38 cases), and atoms and radicals by 0.45 eV (12%, in 17). rev-vdW-DF2 did so by 21% and 13%. In 70 random cases, two searches that were at least as thorough as this one differed by over 0.05 eV in five (by up to 1.2 eV, or about 50%), and in a sixth only one of them found a minimum with the molecule whole. So a lower structure is missed in a few per cent or more. In 25 cases, 1.3 to 2 times the area moved the energy by 0.02 eV on average (1%), and 0.19 at most. On ten metallic faces two more held layers moved CO's and O's energies by 0.06 eV on average (2%), and by 0.13 at most.", "adsorption_energy_eV": {"r²SCAN+rVV10": -4.07, "rev-vdW-DF2": -4.21, "vdW-DF2": -3.59, "RPBE": -3.69}, "the_same_from_half_of_N2_eV": {"r²SCAN+rVV10": 0.72, "rev-vdW-DF2": 0.95, "vdW-DF2": 1.52, "RPBE": 1.38}, "in_r²SCAN+rVV10": {"geometry": {"about": "A bond here is a distance within 0.4 Å of the sum of two covalent radii, or 0.3 Å with H.", "binding": "It is bonded to 5 Cu of the surface.", "bonds_to_the_surface": {"adsorbate N to surface Cu": {"ang": [1.94, 1.99, 1.99, 1.99, 1.99], "bond_index_ICOBI": [0.36, 0.3, 0.3, 0.3, 0.3]}}, "height_of_its_lowest_N_over_the_outermost_Cu_ang": 0.45, "largest_move_in_the_slab_but_for_H_ang": {"Cu": 0.32}, "shortest_distance_to_its_periodic_images_ang": 10.07}, "parts_of_the_energy_eV": {"straining_the_slab": 0.46, "joining_the_two_in_those_shapes": -4.53}, "rVV10's_term_within_the_whole_eV": -0.11, "bader_charges_e": {"net_on_the_adsorbate's_atoms": -1.16, "at_its_closest_bonds_before_and_after": {"surface Cu": [-0.01, 0.18]}}, "work_function_clean_and_covered_eV": [4.53, 4.63], "d_band_centre_of_the_clean_site_from_the_fermi_level_eV": {"Cu": -2.84}, "moments_muB": {"free_adsorbate": 3.0, "clean_slab": 0.0, "slab_with_the_adsorbate": 0.0, "of_which_on_the_adsorbate_by_hirshfeld": 0.0}, "vibrations": {"about": "Harmonic and unscaled. The slab is fixed but for atoms bonded to the adsorbate (unless 6.5 or more times as heavy as their partner), so some modes are partly the slab's. The zero-point change is with all of it fixed. The adsorbed list has only modes with over 12% of their kinetic energy on the adsorbate. Modes against the surface are rough, and those under 100 cm⁻¹ aren't listed.", "adsorbed_per_cm": [476], "change_of_zero_point_energy_on_adsorption_eV": 0.07}, "other_relaxed_structures": [{"binding": "It is bonded to 4 Cu of the surface.", "closest_bonds": ["adsorbate N to surface Cu, 1.85 Å", "adsorbate N to surface Cu, 1.85 Å"], "energy_from_the_same_zero_eV": -3.84}], "structure": {"about": "In Å, from the slab's nearest atom, with z along the outward normal.", "cell_ang": [[10.07, 0.0, 0.0], [0.0, 10.681, 0.0], [0.0, 0.0, 23.0]], "adsorbate": ["N 0.00 0.00 1.94"], "nearest_atoms_of_the_slab": ["Cu 0.00 0.00 0.00", "Cu -1.25 1.50 1.54", "Cu -1.25 -1.50 1.54", "Cu 1.25 1.50 1.54", "Cu 1.25 -1.50 1.54", "Cu -2.60 0.00 0.20", "Cu 2.60 0.00 0.20", "Cu 1.28 1.82 -0.99", "Cu -1.28 1.82 -0.99", "Cu 1.28 -1.82 -0.99", "Cu -1.28 -1.82 -0.99", "Cu 0.00 3.47 0.42", "Cu 0.00 -3.47 0.42"]}}, "as_the_other_functionals_relaxed_it": {"rev-vdW-DF2": {"lattice_longer_by_percent": 1.3, "bond_from_its_N_to_Cu_ang": 1.96}, "vdW-DF2": {"lattice_longer_by_percent": 5.4, "bond_from_its_N_to_Cu_ang": 2.0}, "RPBE": {"lattice_longer_by_percent": 3.2, "bond_from_its_N_to_Cu_ang": 1.98}}, "orbital_levels_from_the_vacuum_eV": {"about": "An empty level within 1.2 eV of the vacuum is left out.", "r²SCAN+rVV10": {"free_adsorbate": {"highest_filled": -8.85, "lowest_empty": -3.11}}}, "runs_below": "They are those on the slab with its adsorbate, and any that ran out of memory. The references' had like inputs, and are left out with their warnings. The first steps were stopped after six on purpose, which the DFT code can call a failure.", "run_times": ["relaxations with a learned potential, and not DFT (73 atoms): 9 s on one shared H100.", "search for poses with the learned potential PET-MAD-S 1.6.0 and D3 (73 atoms): 417 s on 16 vCPUs (AMD EPYC).", "r²SCAN+rVV10 first steps from several poses in the DFT code, 2 runs (73 atoms): 529 to 662 s each on 8 vCPUs (AMD EPYC, Intel Xeon).", "r²SCAN+rVV10 forces at displaced structures, for vibrations, in the DFT code (73 atoms): 1,816 s on 8 vCPUs (AMD EPYC).", "r²SCAN+rVV10 single point (73 atoms): 471 s on 32 vCPUs (AMD EPYC).", "r²SCAN+rVV10 single point (73 atoms): 218 s on 16 vCPUs (AMD EPYC).", "rev-vdW-DF2 relaxation (73 atoms): 113 s on 8 vCPUs (Intel Xeon).", "rev-vdW-DF2 single point (73 atoms): 74 s on 16 vCPUs (Intel Xeon).", "vdW-DF2 relaxation (73 atoms): 102 s on 8 vCPUs (Intel Xeon).", "vdW-DF2 single point (73 atoms): 79 s on 16 vCPUs (AMD EPYC).", "RPBE relaxation (73 atoms): 122 s on 8 vCPUs (Intel Xeon).", "RPBE single point (73 atoms): 53 s on 16 vCPUs (AMD EPYC)."]}